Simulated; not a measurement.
{"formula": "IrZn2", "space_group": "P4/mmm", "property": "optical response and colour of a metal", "method": {"name": "r²SCAN", "program": "dft", "known_error": "In our tests on 21 metals, its reflectance near 633 nm missed the measured one by 4 percentage points in the median, but by 19 to 28 in copper, TiN and AuAl₂, and in an earlier test by 38 in VN."}, "notes": ["The spectrum is that of independent particles, without local fields or spin–orbit coupling. The free electrons' damping isn't calculated, but taken as 0.1 eV. The transitions between bands are smeared by 0.1 eV, and their lifetimes, which would smooth peaks and dips, are left out.", "A reflectance is a flat surface's at normal incidence, and the colour is that of its mirror reflection in daylight. They and ε are means over polarisations. The film is free-standing and has that mean ε, and the sunlight is AM1.5G. The sphere is far smaller than the wavelength, and a value for a range is a mean over photon energy.", "The lowest plasmon is taken as the first energy at which ε₁ rises through zero with an ε₂ under 2, or under 5 if that zero is sharp. The strongest peak of energy loss can lie far higher. Over 8 eV ε₁ often grazes zero, so the plasmon can be many eV wide, and another zero could have counted. Its energy hasn't been tested against measurement."], "caution": "The crystal's structure or ground state is in some doubt; see the notes after the results.", "structure": {"cell": {"a": 4.222, "c": 2.814}, "sites": [["Ir", "1a", 0, 0, 0], ["Zn", "2e", 0, 0.5, 0.5]], "relaxed_in": "r²SCAN", "starting_structure": "a calculated one, made by putting other elements into a structure from the Materials Project or the Crystallography Open Database and relaxing it with the learned potential PET-OMat"}, "values": {"unscreened_plasma_energy_of_free_electrons_eV": 6.56, "least_unscreened_plasma_energy_over_polarisations_eV": 5.38, "polarisation_of_plasmon_and_onset": "across c", "lowest_plasmon_eV": 13.82, "interband_onset_eV": null, "reflectance_percent": {"450 nm": 40, "550 nm": 57, "633 nm": 65, "650 nm": 66}, "permittivity_at_633_nm": {"ε1": -7.3, "ε2": 6.6}, "interband_ε2": {"0.5 eV": 35, "0.75 eV": 27, "1 eV": 15, "1.25 eV": 9.7, "1.5 eV": 7.1, "2 eV": 6.0, "3 eV": 3.3, "5 eV": 11}, "plasmonic_quality_−ε1/ε2_at_633_nm": 1.1, "colour_CIELAB": {"L*": 80, "a*": 1, "b*": 17, "C*": 17}, "sunlight_absorbed_by_an_opaque_piece_percent": 32, "daylight_through_a_10_nm_film_percent": 53, "width_of_hyperbolic_range_eV": 0.0, "absorption_of_a_small_sphere_in_water_um2_per_um3": {"400 to 700 nm": 39, "700 to 1350 nm": 5.2}, "mean_interband_ε2_from_800_to_2500_nm": 19}, "ground_state": {"method": "r²SCAN", "program": "dft", "energy_above_hull_meV_per_atom": 28, "magnetic_order": "none"}, "notes_on_the_results": {"notes": ["The free electrons' plasma energy is 6.56 eV (7.1 across c and 5.4 along c). The plasmon is given for light polarised across c, where the crystal conducts best. That polarisation's ε₁ first rises through zero at 3.41 eV, but with an ε₂ of 3.1 that is too damped to count as a plasmon. With such a loss a zero counts only if its width is under a fifth of its energy, and this one's width is 1.27 eV. The lowest zero that is sharp, or has little loss, is the plasmon at 13.82 eV.", "Up to 8 eV, the mean ε₂ of the transitions between bands has local peaks of 43 at 0.6 eV and 11 at 5.0 eV. For light polarised across c, the ε₂ of the transitions between bands is already over 1 at 0.3 eV, the lowest energy that is looked at, so no onset is given. A clear window, in which it stays under 1 just above the plasmon, is looked for only where the plasmon lies under 5 eV.", "At 633 nm, by axis, ε is −9.5 + 6.2i across c and −3.0 + 7.3i along c. Depending on the polarisation, it reflects 73% across c and 48% along c, a contrast of 25 points.", "Between 0.5 and 5 eV, a small sphere of it in water absorbs with its most prominent peak at 2.96 eV, where its cross-section for each volume is 55 μm² per μm³ and ε is −2.4 + 3.8i for the polarisation that absorbs most. The sphere's plasmon needs ε₁ near −3.5 and a small ε₂.", "From 5.04 eV to 7.08 eV, ε₁ is negative for one polarisation and positive for another, and that is the widest of several such stretches. But to count as hyperbolic it has to be larger in size than ε₂ in both, and no such range is 0.05 eV wide. Within that stretch it comes nearest at 5.62 eV, where ε is 2.5 + 5.6i across c and −4.5 + 10i along c.", "The remaining notes are on the crystal's structure and ground state.", "Another structure of this formula, one from OQMD in space group Cmcm, lies 22 meV per atom below the crystal."]}, "run_times": {"this_property": ["r²SCAN single point with independent-particle optics (3 atoms, 1,152 k-points, 21 empty bands, k·p interpolation between the k-points): 3.6 min on 4 vCPUs (AMD EPYC)."]}}